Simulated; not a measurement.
{"formula": "Rh2Zn2Ga", "space_group": "P4/mbm", "property": "plasma frequency and Fermi velocity", "method": {"name": "r²SCAN", "program": "The DFT code and BoltzTraP2 26.3.1", "known_error": "In our tests on 28 metals, its plasma frequencies missed the measured ones by 13% in the median and were mostly too high, most of all in the magnets Fe and FeSn, at 1.7 and 2.6 times the measured."}, "notes": ["BoltzTraP2 interpolated the bands from 150 irreducible k-points. The sums over the Fermi surface are at 300 K, without spin–orbit coupling. The plasma frequency is Drude's, unscreened. All electrons are taken to have one mean free path λ, which isn't calculated. Correlations that make electrons heavier are left out."], "values": {"plasma_frequency_eV": 4.75, "rms_fermi_velocity_1e5_m_per_s": 6.54, "resistivity_times_mean_free_path_1e-16_ohm_m2": 15.6, "lowest_plasma_frequency_eV": 2.82, "highest_plasma_frequency_eV": 7.19, "resistivity_times_mean_free_path_along_best_axis_1e-16_ohm_m2": 7.18, "resistivity_times_mean_free_path_along_worst_axis_1e-16_ohm_m2": 37.7}, "structure": {"cell": {"a": 6.295, "c": 3.751}, "sites": [["Rh", "4g", 0.15, 0.65, 0], ["Zn", "4h", 0.3498, 0.8498, 0.5], ["Ga", "2a", 0, 0, 0]], "relaxed_in": "r²SCAN", "starting_structure": "a calculated one from the Alexandria database"}, "ground_state": {"method": "r²SCAN", "program": "dft", "energy_above_hull_meV_per_atom": 116, "magnetic_order": "none"}, "notes_on_the_results": {"notes": ["The plasma frequency is 2.82 eV in the ab plane and 7.19 along c, with a root mean square of 4.75. On their own k-mesh, these sums have 0.30 states per eV and atom at the Fermi level.", "The resistivity times λ is 37.7 × 10⁻¹⁶ Ω m² in the ab plane and 7.18 along c, with a harmonic mean of 15.6."]}, "run_times": {"this_property": ["r²SCAN single point with band energies (10 atoms, 300 k-points, bands at 64 k-points): 18 s on 4 vCPUs (AMD EPYC).", "r²SCAN single point with band energies, 2 runs (10 atoms, 300 k-points): 15 s (bands at 150 k-points) and 17 s (bands at 320 k-points) on 16 vCPUs.", "BoltzTraP2, band interpolation and Boltzmann transport, 2 runs (10 atoms, 5 bands): 4 s (64 irreducible k-points) and 4 s (150 irreducible k-points) on 4 vCPUs (Intel Xeon).", "Together these used 10 vCPU-minutes."]}}